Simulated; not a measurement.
{"formula": "LiN3", "space_group": "C2/m", "property": "a first look at the mean thermal expansion and, from orthorhombic up, each axis's", "method": {"name": "quasi-harmonic phonons in a learned potential, starting from the crystal as relaxed in r²SCAN", "program": "the learned potential PET-OMAD", "settings": {"potential": "PET-OMAD"}, "run_in": "PET-OMAD", "in_general": "The potential, not DFT, relaxes the crystal, whose phonons are calculated with it pulled and pushed. Grüneisen's relation gives the expansion, at the volume of 0 K. A potential's phonons can change erratically with strain. Which axis expands most is often wrong. The potential gives the forces and stresses. Our own scripts relax the crystal and take its compliance and force constants by finite differences, phonopy interpolates those, and the scripts sum over the modes."}, "caution": "Some of these results are doubtful; see the notes after them.", "structure": {"cell": {"a": 5.541, "b": 3.296, "c": 4.849, "beta": 105.03}, "sites": [["Li", "2a", 0, 0, 0], ["N", "2d", 0, 0.5, 0.5], ["N", "4i", 0.3849, 0, 0.2605]], "relaxed_in": "r²SCAN", "starting_structure": "a calculated one from the Materials Project"}, "values": {"mean_linear_thermal_expansion_at_300_K_by_a_learned_potential_in_10⁻⁶/K": null, "mean_linear_thermal_expansion_from_300_to_1000_K_by_a_learned_potential_in_10⁻⁶/K": null, "mean_Grüneisen_parameter_at_300_K_by_a_learned_potential": null, "thermal_pressure_coefficient_at_300_K_by_a_learned_potential_in_MPa/K": null, "Reuss_bulk_modulus_at_300_K_by_a_learned_potential_in_GPa": null, "heat_capacity_at_constant_pressure_at_300_K_by_a_learned_potential_in_J/(K·mol_of_atoms)": null, "thermal_expansion_along_a_at_300_K_by_a_learned_potential_in_10⁻⁶/K": null, "thermal_expansion_along_b_at_300_K_by_a_learned_potential_in_10⁻⁶/K": null, "thermal_expansion_along_c_at_300_K_by_a_learned_potential_in_10⁻⁶/K": null}, "notes_on_the_results": {"notes": ["Thermal expansion, quasi-harmonic to first order, in the learned potential PET-OMAD, which learned PBEsol. The potential itself relaxed the crystal, to 10.56 Å³ per atom, and every value here is for that structure, which DFT didn't relax. The expansion isn't settled, since some modes change so steeply with strain that the approximation fails by 300 K, as it does near a soft mode or in a very anharmonic crystal. Taken at face value it gives a mean linear coefficient of 72.3 × 10⁻⁶/K. The numbers that follow may be far off, and aren't counted as results. The phonons are on a dense mesh, with the crystal pulled and pushed a little. This tool gives the axes only where the symmetry is clearly orthorhombic or higher. It leaves out electrons, spins, defects, melting and other changes of phase, and any anharmonicity beyond the modes' shift with strain.", "At 300 K the mean linear coefficient is 72.3 × 10⁻⁶/K. The mean coefficient is 42.4 at 100 K and 65.6 at 200 K. By 400 K its mean length has changed by over 1.7%, beyond which this first-order theory isn't trusted. At face value, and if the crystal stays solid, it gives an average of 77.1 from 300 to 1000 K, which isn't counted as a result. The modes and the stiffness are kept as at 0 K, so a real crystal's coefficient usually rises further when hot.", "At 300 K the coefficient is the mean Grüneisen parameter, 1.89, times the heat capacity, 2.63 J/(K cm³), over three times the bulk modulus, 22.9 GPa by Reuss's bound, all at the volume that zero-point motion gives at 0 K. The first two multiply to the thermal pressure coefficient, by which the pressure rises at fixed volume: 4.96 MPa/K.", "The lowest third of the modes, at 142 cm⁻¹ on average and with 96% of their kinetic energy on N, have a Grüneisen parameter of 2.23, and add 39.3 × 10⁻⁶/K to the mean coefficient. For the middle third (272 cm⁻¹, 71% on Li) those are 2.07 and 33.0, and for the highest (1216 cm⁻¹, 100% on N) −0.01 and 0.0.", "Zero-point motion changes the static crystal's volume by +3.39%, and warming to 300 K by a further +4.37%. The bulk modulus, 31.8 GPa in the static crystal, changes far more steeply with that than a crystal's usually does. So the 11.4 GPa that it comes to when warm isn't counted as a result, and the coefficients, which are divided by it, are less sure. The heat capacity at 300 K is 17.3 J/(K·mol of atoms) at constant volume, and 19.4 at constant pressure."]}, "run_times": {"this_calculation": ["The learned potential PET-OMAD, relaxation (4 atoms): 14 s on 4 vCPUs (Intel Xeon).", "The learned potential PET-OMAD, relaxation, and quasi-harmonic phonons in supercells (4-atom unit cell): 32 s on 4 vCPUs (Intel Xeon).", "Together these used 3.1 vCPU-minutes."]}}